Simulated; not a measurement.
{"formula": "Fe2TaAl", "space_group": "Fm-3m", "property": "lattice thermal conductivity", "of": {"temperature_K": 300}, "method": {"name": "the phonons' Boltzmann equation with three-phonon, four-phonon and isotope scattering, and wave-like tunnelling between branches, on forces from r²SCAN", "program": "The DFT code, phono3py 4.13 and FourPhonon 1.3, with our own scripts for the force constants", "known_error": "In our test of r²SCAN near 300 K on 44 crystals that are bonded in three dimensions, it lay typically 13% above single crystals' measured values and 50% above polycrystals', and one in ten was off by a factor of 2."}, "notes": ["The conductivity is a mean over directions, for the perfect lattice as it is at 0 K, whether or not that survives to this temperature.", "The force constants were fitted to the forces in 72 randomly displaced supercells, with Born charges found by perturbation theory with r²SCAN.", "The strongest bonds set the cubic forces' share, which says little of a loosely held atom.", "The carriers' medians are weighted by the heat that each mode carries, and that of the free path needn't be the product of the other two. These medians follow whichever modes still carry the heat, so more scattering can raise them.", "Branches are counted from the lowest at each wavevector.", "The phonons' mesh has 3,375 wavevectors, and a listed mode's share of the heat is that of all its equivalent wavevectors together. The modes nearest Γ also stand for the longer waves that the mesh misses, so their shares, and those of the lowest frequencies, depend on the mesh.", "The grains' walls are taken to scatter every phonon.", "The crystal is taken as perfectly ordered, and any mixing of its elements on one kind of site, as in a solid solution, would usually lower the conductivity, and greatly if their masses differ widely.", "Wavevectors q are in the reciprocal axes of the conventional cell.", "The values leave out spin–orbit coupling.", "The remaining notes are on the crystal's structure and ground state.", "In an intermetallic compound, boride, carbide or silicide of a transition metal, the gap in r²SCAN can be too wide as well as too narrow."], "values": {"conductivity_W_per_m_K": 35, "isotopically_pure_conductivity_W_per_m_K": 35, "conductivity_in_100_nm_grains_W_per_m_K": 14, "frequency_below_which_heat_is_carried_in_100_nm_grains_cm-1": {"50%": 125, "90%": 277}, "percent_of_heat_by_the_lowest_three_branches_in_100_nm_grains": 78, "lattice_thermal_diffusivity_mm2_per_s": 12, "isochoric_heat_capacity_MJ_per_m3_K": 2.87, "heat_carriers": {"median_free_path_nm": 210, "median_speed_km_per_s": 3.7, "median_lifetime_ps": 61, "percent_of_heat_capacity_that_carries_half_the_heat": 0.79}, "frequency_below_which_heat_is_carried_cm-1": {"50%": 75, "90%": 181}, "percent_of_heat_by_frequency_cm-1": {"0 to 50": 31, "50 to 100": 33, "100 to 150": 20, "150 to 200": 6, "200 to 250": 2, "250 to 300": 7, "over 300": 1}, "percent_of_heat_by_branch": {"1": 26, "2": 25, "3": 40, "4": 1, "5": 1, "6": 1, "7 to 12": 7}, "modes_that_carry_the_most_heat": [{"branch": 3, "at": "q = (1/15, 1/15, 1/15)", "equivalent_wavevectors": 8, "frequency_cm-1": 43, "speed_km_per_s": 6.4, "lifetime_ps": 210, "percent_of_heat": 8.8}, {"branch": 3, "at": "q = (2/15, 0, 0)", "equivalent_wavevectors": 6, "frequency_cm-1": 48, "speed_km_per_s": 6.3, "lifetime_ps": 220, "percent_of_heat": 6.0}, {"branch": 3, "at": "q = (1/5, 1/15, 1/15)", "equivalent_wavevectors": 24, "frequency_cm-1": 80, "speed_km_per_s": 5.9, "lifetime_ps": 62, "percent_of_heat": 4.8}, {"branch": 3, "at": "q = (2/15, 2/15, 0)", "equivalent_wavevectors": 12, "frequency_cm-1": 69, "speed_km_per_s": 6.1, "lifetime_ps": 85, "percent_of_heat": 3.8}, {"branch": 1, "at": "q = (1/5, 1/15, 1/15)", "equivalent_wavevectors": 24, "frequency_cm-1": 49, "speed_km_per_s": 3.7, "lifetime_ps": 100, "percent_of_heat": 3.0}, {"branch": 2, "at": "q = (1/5, 1/15, 1/15)", "equivalent_wavevectors": 24, "frequency_cm-1": 49, "speed_km_per_s": 3.8, "lifetime_ps": 79, "percent_of_heat": 2.5}, {"branch": 1, "at": "q = (1/15, 1/15, 1/15)", "equivalent_wavevectors": 8, "frequency_cm-1": 26, "speed_km_per_s": 3.9, "lifetime_ps": 160, "percent_of_heat": 2.4}, {"branch": 2, "at": "q = (1/15, 1/15, 1/15)", "equivalent_wavevectors": 8, "frequency_cm-1": 26, "speed_km_per_s": 3.9, "lifetime_ps": 160, "percent_of_heat": 2.4}], "heat_capacity_weighted_anharmonic_linewidth_percent_of_frequency": 0.31, "cubic_forces_at_classical_thermal_displacements_percent_of_harmonic": 9, "four_phonon_percent_of_heat_carrying_phonons_scattering": 1, "tunnelling_percent_of_conductivity": 0}, "structure": {"cell": {"a": 5.865}, "sites": [["Fe", "8c", 0.25, 0.25, 0.25], ["Ta", "4a", 0, 0, 0], ["Al", "4b", 0.5, 0.5, 0.5]], "relaxed_in": "r²SCAN", "starting_structure": "a calculated one from the Open Quantum Materials Database"}, "ground_state": {"method": "r²SCAN", "program": "dft", "energy_above_hull_meV_per_atom": 0, "magnetic_order": "none"}, "notes_on_the_results": {"notes": ["The conductivity would be 2% higher without four-phonon scattering, and 3% lower in the relaxation-time approximation.", "Our own correction for the longest sound waves, which phono3py's mesh samples poorly, gives 12% of the conductivity.", "By the fitted force constants, the lowest optical mode at Γ is 223 cm⁻¹, with 54% of its kinetic energy on Fe and 42% on Ta; and the lowest mode of the waves that double the cell, at L, is 134 cm⁻¹, moving the atoms mostly across the wavevector, with 88% of its kinetic energy on Ta and 12% on Fe. A mode can be low because its atoms are heavy, so these shares needn't show which atom is held most loosely.", "A separate calculation of its harmonic spectrum, by frozen waves, found no imaginary mode at its own wavevectors."]}, "run_times": {"this_property": ["Drawing of randomly displaced supercells: 1 s on 4 vCPUs (AMD EPYC).", "r²SCAN single point, 72 runs: from 11 s (20 atoms, 16 k-points) to 35 s (32 atoms, 18 k-points) on 4 vCPUs (AMD EPYC), summing to 25 min.", "r²SCAN single point, 4 runs (32 atoms): from 15 s (36 k-points) to 18 s (48 k-points) on 16 vCPUs (AMD EPYC), summing to 66 s.", "r²SCAN DFPT permittivity and Born charges with their ground state (4 atoms, 9×9×9 k-mesh, further k-points of its own for the field's response): 17 s on 4 vCPUs (AMD EPYC).", "phono3py and FourPhonon, phonon Boltzmann transport with three-phonon scattering and randomly sampled four-phonon processes, after a fit of force constants to given forces (4 atoms, 3,375 three-phonon q-points): 91 s on 16 vCPUs (AMD EPYC).", "Together these used 2.4 vCPU-hours."]}}